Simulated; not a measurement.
{"formula": "Cu8Ge2Si", "space_group": "Immm", "property": "orbital make-up of the electronic states", "method": {"name": "r²SCAN, with Löwdin's projections of the states", "program": "our DFT code", "known_error": "In our tests on 61 crystals, our DFT code and VASP agreed within 0.05 eV on a centre and 1 point on a share nine times in ten, but another choice of orbitals often changes a share by 10 to 60% of itself, and typically moves a centre by 0.1 eV, or by 0.3 for an early metal's d and 0.7 for a metal's p."}, "notes": ["Our DFT code projects the states on free atoms' orbitals, made orthogonal by Löwdin's method, and our own script averages over energy, so counts and shares are approximate.", "A shell's centre is the mean energy of the middle 80% of its filled states, over all its element's atoms, and its marks are the means around their 10% and 90% points. Its count includes its share of the bonds, so a formally empty shell has one too.", "Energies are from the Fermi level, and states are counted down to −12 eV, or −17 for Ge 4s, Ge 4p and Si 3p. A shell may have gaps between its marks, so its centre is a mean and needn't be a level. Weight in a distant band can pull a mark far out, and the centre too.", "Densities of states are of both spins, and are converged to about 5%, except beside narrow peaks and in dips. Those at the Fermi level are averaged over about 0.1 eV, so beside a steep edge they take in its tail.", "The rest of the states lies in shells that aren't named, such as most elements' outer s, or in no orbital, as between the atoms. Most metals' empty p shells aren't projected on, so their neighbours' counts and shares take in part of that weight."], "structure": {"cell": {"a": 3.955, "b": 6.05, "c": 11.648}, "sites": [["Cu", "4g", 0, 0.2631, 0], ["Cu", "4i", 0, 0, 0.1694], ["Cu", "8l", 0, 0.2301, 0.3537], ["Ge", "4j", 0.5, 0, 0.3218], ["Si", "2b", 0, 0.5, 0.5]], "relaxed_in": "r²SCAN", "starting_structure": "a calculated one from the Alexandria database"}, "values": {"filled_shells": {"Cu 3d": {"electrons_per_atom": 9.7, "centre_eV": -3.62, "lower_mark_eV": -5.1, "upper_mark_eV": -2.4}, "Ge 4s": {"electrons_per_atom": 1.5, "centre_eV": -9.59, "lower_mark_eV": -11.7, "upper_mark_eV": -2.6}, "Ge 4p": {"electrons_per_atom": 3.6, "centre_eV": -4.26, "lower_mark_eV": -7.1, "upper_mark_eV": -0.8}, "Si 3p": {"electrons_per_atom": 3.5, "centre_eV": -4.53, "lower_mark_eV": -7.2, "upper_mark_eV": -1.0}}, "states_at_the_fermi_level_per_eV_per_atom": 0.21, "mean_states_per_eV_per_atom_in_ranges_from_the_fermi_level": {"−1.5 to 0 eV": 0.32, "−0.3 to 0 eV": 0.22, "0 to 0.3 eV": 0.21, "0 to 1.5 eV": 0.22}, "shares_at_the_fermi_level_percent": {"Ge 4p": 31, "Cu 3d": 29, "Si 3p": 13, "Ge 4s": 5, "the rest": 22}, "states_at_the_fermi_level_per_eV_per_atom_of_its_element": {"Cu 3d": 0.084, "Ge 4s": 0.062, "Ge 4p": 0.35, "Si 3p": 0.3}}, "ground_state": {"method": "r²SCAN", "program": "our DFT code", "energy_above_hull_meV_per_atom": 63, "magnetic_order": "none"}, "notes_on_the_results": {"notes": ["Within 1.5 eV of the Fermi level the density of states, per eV and atom and averaged over about 0.1 eV, is highest (0.43) at the lower end of that range. Within 1.5 eV of the Fermi level it is lowest (0.19) at +1.20 eV."]}, "run_times": {"this_property": ["Our DFT code, r²SCAN single point with density of states (11 atoms, 10×10×10 k-mesh, 18×18×18 k-mesh for the density of states): 1.7 min on 16 vCPUs (AMD EPYC)."]}}